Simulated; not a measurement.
{"series": "Capture at the levels of Al_C–Si_C in diamond", "what_changes": "the charge", "about": "These values are gathered from the members' own records, and the series may have further members that aren't given here. A pair of members is compared in the methods that have both. The methods disagree on it if two put it in opposite orders, each by more than any stated margin, and it's otherwise too close to tell if one is within that margin. Signs are counted likewise. A percentage is null where the mean size is within the margin. Agreement between methods doesn't show that they're right.", "quantities": [{"quantity": "the level above the valence band, in eV", "methods_and_checks": ["DFT, in supercells of 120 to 224 sites, with the screened hybrid HSE06, r²SCAN with 1/ε∞ of exact exchange (DD-r²SCAN), the middle-range hybrid HISS and plain r²SCAN. Each has its own band edges and its own curves, along the line between the two charges' minima. A small v is a vacancy. HSE06's levels passed their lab check, missing 55 measured ones, mostly in Si, Ge and GaN, by 0.13 eV on average (10% of the gap), while HISS's and r²SCAN's failed it. HSE06's differences within a host missed by 0.14 eV, nearly their own mean size, its only three in oxides were about 0.4 eV too shallow, and no gate oxide or silicon nitride was checked."], "members": [{"member": "(+1/0)", "note": "Its own record has further notes.", "HSE06": 2.61, "DD-r²SCAN": 2.77, "HISS": 2.87, "r²SCAN": 2.17}, {"member": "(0/-1)", "note": "Its own record has further notes.", "HSE06": 3.07, "DD-r²SCAN": 3.27, "HISS": 3.4, "r²SCAN": 2.67}, {"member": "(-2/-3)", "note": "-2 is never the stable charge. Its own record has further notes. In Al_C–Si_C(-2), Al has left its site. In Al_C–Si_C(-3), Al has left its site. It's outside the gap in r²SCAN.", "HSE06": 5.24, "DD-r²SCAN": 5.43, "HISS": 5.7, "r²SCAN": 4.71}], "agreement": {"margin": 0.03, "all methods": {"on_each_member's_sign": {"disagree": 0}, "on_each_pair's_order": {"disagree": 0}}, "DD-r²SCAN against HSE06": {"on_each_member's_sign": {"disagree": 0}, "on_each_pair's_order": {"disagree": 0}, "mean_difference": 0.183, "mean_absolute_difference_as_percent_of_the_mean_size": 5.0, "mean_absolute_difference_in_changes_between_members_as_percent_of_their_mean_size": 1.5}, "HISS against HSE06": {"on_each_member's_sign": {"disagree": 0}, "on_each_pair's_order": {"disagree": 0}, "mean_difference": 0.35, "mean_absolute_difference_as_percent_of_the_mean_size": 9.6, "mean_absolute_difference_in_changes_between_members_as_percent_of_their_mean_size": 7.6}, "r²SCAN against HSE06": {"on_each_member's_sign": {"disagree": 0}, "on_each_pair's_order": {"disagree": 0}, "mean_difference": -0.457, "mean_absolute_difference_as_percent_of_the_mean_size": 12.5, "mean_absolute_difference_in_changes_between_members_as_percent_of_their_mean_size": 4.9}}}, {"quantity": "the mean of the two charges' relaxation energies, in eV", "methods_and_checks": ["DFT, in supercells of 120 to 224 sites, with the screened hybrid HSE06, r²SCAN with 1/ε∞ of exact exchange (DD-r²SCAN), the middle-range hybrid HISS and plain r²SCAN. Each has its own band edges and its own curves, along the line between the two charges' minima. A small v is a vacancy. These missed their lab check: 20 in HSE06, mostly in GaN, were too large by 0.17 eV on average (53% of their mean), as an offset and not a factor, though changes within a host were good to 28%."], "members": [{"member": "(+1/0)", "note": "Its own record has further notes.", "HSE06": 1.03, "DD-r²SCAN": 1.04, "HISS": 1.17, "r²SCAN": 0.94}, {"member": "(0/-1)", "note": "Its own record has further notes.", "HSE06": 0.62, "DD-r²SCAN": 0.66, "HISS": 0.65, "r²SCAN": 0.63}, {"member": "(-2/-3)", "note": "-2 is never the stable charge. Its own record has further notes. In Al_C–Si_C(-2), Al has left its site. In Al_C–Si_C(-3), Al has left its site.", "HSE06": 0.46, "DD-r²SCAN": 0.48, "HISS": 0.54, "r²SCAN": 0.39}], "agreement": {"margin": 0.03, "all methods": {"on_each_member's_sign": {"disagree": 0}, "on_each_pair's_order": {"disagree": 0}}, "DD-r²SCAN against HSE06": {"on_each_member's_sign": {"disagree": 0}, "on_each_pair's_order": {"disagree": 0}, "mean_difference": 0.0233, "mean_absolute_difference_as_percent_of_the_mean_size": 3.3, "mean_absolute_difference_in_changes_between_members_as_percent_of_their_mean_size": 5.3}, "HISS against HSE06": {"on_each_member's_sign": {"disagree": 0}, "on_each_pair's_order": {"disagree": 0}, "mean_difference": 0.0833, "mean_absolute_difference_as_percent_of_the_mean_size": 11.8, "mean_absolute_difference_in_changes_between_members_as_percent_of_their_mean_size": 19.3}, "r²SCAN against HSE06": {"on_each_member's_sign": {"disagree": 0}, "on_each_pair's_order": {"disagree": 0}, "mean_difference": -0.05, "mean_absolute_difference_as_percent_of_the_mean_size": 8.1, "mean_absolute_difference_in_changes_between_members_as_percent_of_their_mean_size": 17.5}}}, {"quantity": "the classical barrier to capturing an electron, in eV, where the level is in the gap and the curves give one under 2.5", "methods_and_checks": ["DFT, in supercells of 120 to 224 sites, with the screened hybrid HSE06, r²SCAN with 1/ε∞ of exact exchange (DD-r²SCAN), the middle-range hybrid HISS and plain r²SCAN. Each has its own band edges and its own curves, along the line between the two charges' minima. A small v is a vacancy. These missed their lab check: half of 16 in HSE06 were 0.12 to 2.3 eV where the measured activation energy is under 0.09, so a high one doesn't show that the real capture is slow."], "members": [{"member": "(+1/0)", "note": "Its own record has further notes. HSE06's rests on an extended curve."}, {"member": "(0/-1)", "note": "Its own record has further notes."}, {"member": "(-2/-3)", "note": "-2 is never the stable charge. Its own record has further notes. In Al_C–Si_C(-2), Al has left its site. In Al_C–Si_C(-3), Al has left its site.", "DD-r²SCAN": 0.06, "HISS": 0.03}]}]}